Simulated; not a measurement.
{"formula": "Al2S3", "space_group": "Cmc2_1", "property": "infrared spectrum", "method": {"name": "r²SCAN+rVV10, from the harmonic vibrations at Γ and the Born charges, with the response to a field in r²SCAN", "program": "dft", "known_error": "In our tests of r²SCAN on 200 measured infrared and Raman lines of 41 crystals, half of the frequencies were within 1.6% and nine in ten within 7%, soft ones worst, but no intensity was compared with a measurement."}, "notes": ["By symmetry, the optical modes are 5A2, seen in Raman spectra alone; and 9A1 + 4B1 + 9B2, seen in both Raman and infrared spectra.", "Only a few kinds of bond are examined in naming a mode's motion, so it may also stretch others.", "The lines are at their harmonic, transverse frequencies. Stability away from Γ wasn't calculated. Intensities are areas, averaged over directions and for a mole of the formula as it's written. A relative one has the largest as 100, and is null where symmetry forbids the line. Brackets give the direction of the field that is absorbed. Only the main shares of the kinetic energy are given.", "The remaining notes are on the crystal's structure and ground state.", "The gap in r²SCAN+rVV10 is typically 20 to 30% too narrow, by our tests."], "caution": "Some of these results are doubtful; see the notes after them.", "structure": {"cell": {"a": 3.592, "b": 18.601, "c": 5.858}, "sites": [["Al", "4a", 0, 0.1184, 0], ["Al", "4a", 0, 0.33, 0.0665], ["S", "4a", 0, 0.1134, 0.3766], ["S", "4a", 0, 0.2251, 0.8042], ["S", "4a", 0, 0.4322, 0.3374]], "relaxed_in": "r²SCAN+rVV10", "starting_structure": "a calculated one from the Alexandria database"}, "values": {"infrared_active_lines": 22, "strongest_line_cm-1": 350, "its_intensity_km_per_mol": 607, "total_intensity_km_per_mol": 2718, "highest_polar_longitudinal_frequency_cm-1": 563, "lines": [{"frequency_cm-1": 83, "symmetry": "A2", "relative_intensity": null, "raman_active": true, "kinetic_energy": "S 55%, Al 45%"}, {"frequency_cm-1": 85, "symmetry": "B2 (∥ b)", "relative_intensity": 0, "raman_active": true, "kinetic_energy": "S 65%, Al 35%"}, {"frequency_cm-1": 102, "symmetry": "A1 (∥ c)", "relative_intensity": 0, "raman_active": true, "kinetic_energy": "S 62%, Al 38%"}, {"frequency_cm-1": 158, "symmetry": "A2", "relative_intensity": null, "raman_active": true, "kinetic_energy": "Al 51%, S 49%"}, {"frequency_cm-1": 161, "symmetry": "A1 (∥ c)", "relative_intensity": 0, "raman_active": true, "kinetic_energy": "S 74%, Al 26%"}, {"frequency_cm-1": 163, "symmetry": "B1 (∥ a)", "relative_intensity": 0, "raman_active": true, "kinetic_energy": "S 55%, Al 45%"}, {"frequency_cm-1": 167, "symmetry": "B2 (∥ b)", "relative_intensity": 0, "raman_active": true, "kinetic_energy": "S 55%, Al 45%"}, {"frequency_cm-1": 192, "symmetry": "A1 (∥ c)", "relative_intensity": 3, "raman_active": true, "kinetic_energy": "S 81%, Al 19%"}, {"frequency_cm-1": 208, "symmetry": "B1 (∥ a)", "relative_intensity": 9, "raman_active": true, "kinetic_energy": "S 91%"}, {"frequency_cm-1": 212, "symmetry": "A2", "relative_intensity": null, "raman_active": true, "kinetic_energy": "S 98%"}, {"frequency_cm-1": 229, "symmetry": "A1 (∥ c)", "relative_intensity": 10, "raman_active": true, "kinetic_energy": "Al 57%, S 43%"}, {"frequency_cm-1": 229, "symmetry": "B2 (∥ b)", "relative_intensity": 0, "raman_active": true, "kinetic_energy": "S 92%"}, {"frequency_cm-1": 278, "symmetry": "B2 (∥ b)", "relative_intensity": 16, "raman_active": true, "kinetic_energy": "Al 57%, S 43%", "motion": "stretches Al–S"}, {"frequency_cm-1": 283, "symmetry": "A1 (∥ c)", "relative_intensity": 93, "raman_active": true, "kinetic_energy": "S 56%, Al 44%", "motion": "stretches Al–S"}, {"frequency_cm-1": 319, "symmetry": "B2 (∥ b)", "relative_intensity": 3, "raman_active": true, "kinetic_energy": "S 75%, Al 25%", "motion": "stretches Al–S"}, {"frequency_cm-1": 331, "symmetry": "A1 (∥ c)", "relative_intensity": 2, "raman_active": true, "kinetic_energy": "S 81%, Al 19%"}, {"frequency_cm-1": 340, "symmetry": "B2 (∥ b)", "relative_intensity": 2, "raman_active": true, "kinetic_energy": "S 75%, Al 25%"}, {"frequency_cm-1": 345, "symmetry": "A2", "relative_intensity": null, "raman_active": true, "kinetic_energy": "Al 52%, S 48%", "motion": "stretches Al–S"}, {"frequency_cm-1": 350, "symmetry": "B1 (∥ a)", "relative_intensity": 100, "raman_active": true, "kinetic_energy": "Al 60%, S 40%", "motion": "stretches Al–S"}, {"frequency_cm-1": 396, "symmetry": "A1 (∥ c)", "relative_intensity": 9, "raman_active": true, "kinetic_energy": "S 62%, Al 38%", "motion": "stretches Al–S"}, {"frequency_cm-1": 408, "symmetry": "B2 (∥ b)", "relative_intensity": 2, "raman_active": true, "kinetic_energy": "S 58%, Al 42%", "motion": "stretches Al–S"}, {"frequency_cm-1": 440, "symmetry": "B2 (∥ b)", "relative_intensity": 56, "raman_active": true, "kinetic_energy": "Al 55%, S 45%", "motion": "stretches Al–S"}, {"frequency_cm-1": 451, "symmetry": "A2", "relative_intensity": null, "raman_active": true, "kinetic_energy": "Al 51%, S 49%", "motion": "stretches Al–S"}, {"frequency_cm-1": 451, "symmetry": "B1 (∥ a)", "relative_intensity": 70, "raman_active": true, "kinetic_energy": "Al 50%, S 50%", "motion": "stretches Al–S"}, {"frequency_cm-1": 472, "symmetry": "A1 (∥ c)", "relative_intensity": 0, "raman_active": true, "kinetic_energy": "Al 62%, S 38%", "motion": "stretches Al–S"}, {"frequency_cm-1": 508, "symmetry": "A1 (∥ c)", "relative_intensity": 73, "raman_active": true, "kinetic_energy": "Al 61%, S 39%", "motion": "stretches Al–S"}, {"frequency_cm-1": 517, "symmetry": "B2 (∥ b)", "relative_intensity": 0, "raman_active": true, "kinetic_energy": "Al 70%, S 30%", "motion": "stretches Al–S"}]}, "ground_state": {"method": "r²SCAN+rVV10", "program": "dft", "energy_above_hull_meV_per_atom": 15, "magnetic_order": "none"}, "notes_on_the_results": {"notes": ["The second strongest line, at 283 cm⁻¹, is 93% as strong as the strongest, so a small error could make them change places.", "The Born charges, as means over directions and each element's atoms, are 2.75 for Al and −1.83 for S. A line's dipole needn't follow from the mean Born charges, since their principal values run from 1.69 to 3.50 for Al and from −2.64 to −0.98 for S.", "The remaining notes are on the crystal's structure and ground state.", "The crystal lies 15 meV per atom above another structure of this formula, one from the Materials Project in space group I4_1/amd."]}, "run_times": {"this_property": ["r²SCAN+rVV10 finite-difference Γ-point phonons with their ground state (10 atoms, 60 k-points): 17 s on 16 vCPUs (AMD EPYC).", "r²SCAN DFPT permittivity and Born charges with their ground state (10 atoms, 60 k-points, further k-points of its own for the field's response): 11 s on 16 vCPUs (Intel Xeon).", "Together these used 7.5 vCPU-minutes."]}}